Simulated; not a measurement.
{"formula": "Zr0.762Ti0.238Te2", "space_group": "P-3m1", "property": "random alloy", "of": {"alloy": "Zr1-xTixTe2", "x": 0.238}, "method": {"name": "r²SCAN+rVV10 on a special quasirandom cell of 63 atoms, at 0 K and without the entropy of mixing", "program": "The DFT code, and icet 4.0 for the arrangement", "known_error": "We have no test on such alloys, and in our tests on eight alloys of two metals, the mixing energy missed the measured or fitted one by 17 meV per atom on average, and by 48 in Cu–Au."}, "notes": ["Neither end member was found to have moments, and the cell was calculated without spin.", "The distances are means over each shared site's 6 nearest atoms.", "The formation energy is relative to ω-Ti (lower in r²SCAN+rVV10 than its usual form), ω-Zr (lower in r²SCAN+rVV10 than its usual form) and trigonal Te."], "values": {"mixing_energy_meV_per_atom": 9.5, "interaction_parameter_eV_per_shared_site": 0.157, "formation_energy_eV_per_atom": -0.994, "density_g_per_cm3": 6.19, "volume_Å3_per_atom": 30.04, "volume_above_vegards_law_percent": 0.0, "mean_nearest_neighbour_distances_Å": {"Zr–Te": 2.9, "Ti–Te": 2.8}}, "structure": {"cell": {"a": 3.944, "c": 6.69}, "sites": [[{"Zr": 0.762, "Ti": 0.238}, "1a", 0, 0, 0], ["Te", "2d", "1/3", "2/3", 0.2618]], "relaxed_in": "r²SCAN+rVV10", "starting_structure": "one between the relaxed ZrTe2 and TiTe2, both begun in the structure of ZrTe2, which is a calculated one from the Materials Project"}, "ground_state": {"method": "r²SCAN+rVV10", "program": "dft", "energy_above_hull_meV_per_atom": 10}, "notes_on_the_results": {"notes": ["The mixing energy takes the end members on the cell's own k-points, and would be 9.7 meV per atom with them on their usual meshes. In our tests on small cells of metals, the k-points left errors of up to 4 meV per atom in the mixing energy.", "The structure is the supercell's average, in ZrTe2's symmetry, and the atoms lie up to 0.12 Å from its sites. A learned potential took the relaxation's first steps, and DFT finished it."]}, "run_times": {"this_property": ["r²SCAN+rVV10 single point, 4 runs (3 atoms): from 5 s (144 k-points, spin-polarised) to 8 s (450 k-points, spin-polarised, light settings) on 4 vCPUs, summing to 23 s.", "r²SCAN+rVV10 relaxation (3 atoms, 450 k-points, 7 steps): 19 s on 4 vCPUs (Intel Xeon Platinum 8375C).", "r²SCAN+rVV10 relaxation (3 atoms, 2,890 k-points, 6 steps): 9 s on 16 vCPUs (AMD EPYC).", "r²SCAN+rVV10 single point with band energies, 3 runs (3 atoms, 576 k-points): from 6 s (bands at 21 k-points) to 11 s (bands at 943 k-points) on 4 vCPUs, summing to 27 s.", "r²SCAN+rVV10 single point with density of states (3 atoms, 1,944 k-points): 8 s on 4 vCPUs (AMD EPYC 9R45).", "r²SCAN+rVV10+SOC single point with density of states (3 atoms, 1,944 k-points): 8 s on 16 vCPUs (AMD EPYC).", "r²SCAN+rVV10+SOC single point with band energies (3 atoms, 1,944 k-points, bands at 9 k-points): 45 s on 4 vCPUs (Intel Xeon Platinum 8259CL).", "The learned potential PET-MAD, first guess at the structure, which DFT may not use (3 atoms): 15 s on 4 vCPUs (AMD EPYC).", "r²SCAN+rVV10 single point, 6 runs (3 atoms): from 7 s (450 k-points, light settings) to 37 s (1,008 k-points) on 4 vCPUs (Intel Xeon), summing to 1.8 min.", "r²SCAN+rVV10 single point (63 atoms, 48 k-points): 5.2 min on 16 vCPUs (Intel Xeon).", "r²SCAN+rVV10 relaxation, 4 runs: from 14 s (3 atoms, 576 k-points, spin-polarised, 7 steps) to 8.2 min (63 atoms, 3×3×3 k-mesh, 7 steps) on 16 vCPUs (Intel Xeon), summing to 9.1 min.", "r²SCAN+rVV10 single point with band energies (3 atoms, 648 k-points, bands at 320 k-points): 16 s on 4 vCPUs (Intel Xeon).", "The learned potential PET-MAD, relaxations of the shaken end members, with the choice of their supercell, 2 runs: 26 s (63 atoms) and 48 s (81 atoms) on 4 vCPUs (AMD EPYC).", "HSE06 single point with band energies, 2 runs (3 atoms, 196 k-points, bands at 3 k-points): 16 to 25 s each on 16 vCPUs (Intel Xeon).", "icet and the learned potential PET-MAD, search for a special quasirandom structure, and its relaxation to start DFT from (63 atoms): 35 s on 4 vCPUs (AMD EPYC).", "Together these used 4.5 vCPU-hours.", "Of these, the runs added for a random alloy's supercell (methods run: r²SCAN+rVV10, a learned potential, HSE06) used 4.4 vCPU-hours.", "A calculation may also rest on runs that weren't added for it.", "Its runs, timed or not, include those on its pure end members."]}}